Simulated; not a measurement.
{"formula": "LaPdSbH", "space_group": "P3m1", "property": "Bader charges", "method": {"name": "r²SCAN, with Bader's analysis of the density", "program": "our DFT code", "known_error": "In our tests on over 100 crystals, our DFT code's and VASP's mean charges of an element differed by 0.01 e in the median, and by about 0.3 e at most, in perchlorates, where our DFT code's match a calculation with all the electrons."}, "notes": ["A Bader charge is not an oxidation state: in a salt it's usually smaller, and in an alloy it also counts how the atoms share the space.", "Our own script averages the atoms' charges, and gives any maximum of the density on a bond between two like atoms of a non-metal or metalloid to those atoms.", "Electrons between the atoms, as in an electride, count as an atom's unless the density has a maximum there.", "The values leave out spin–orbit coupling."], "values": {"mean_charges_e": {"La": 1.65, "Pd": -0.65, "Sb": -0.66, "H": -0.34}, "mean_basin_volumes_Å3": {"La": 21.9, "Pd": 20.7, "Sb": 29.1, "H": 6.3}}, "structure": {"cell": {"a": 4.591, "c": 4.275}, "sites": [["La", "1a", 0, 0, 0], ["Pd", "1b", "1/3", "2/3", 0.4457], ["Sb", "1c", "2/3", "1/3", 0.5209], ["H", "1b", "1/3", "2/3", 0.0391]], "relaxed_in": "r²SCAN", "starting_structure": "a calculated one from the Alexandria database"}, "ground_state": {"method": "r²SCAN", "program": "our DFT code", "energy_above_hull_meV_per_atom": 0, "magnetic_order": "none"}, "run_times": {"this_property": ["Our DFT code, r²SCAN single point with Bader charges (4 atoms, 3,600 k-points): 35 s on 4 vCPUs (Intel Xeon)."]}}